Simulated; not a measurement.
{"material": "amorphous Pb₄₆Ga₄₀Te₁₄ oxide", "nominal_atomic_percent": {"Ga": 17.09, "O": 57.26, "Pb": 19.66, "Te": 5.98}, "how_its_cells_were_made": "The learned potential PET-MAD-S 1.6 cooled 6 melts of about 100 atoms (starting temperature 3400 to 3800 K) at 75 to 84 K/ps, with its pressure corrected to DFT's, to 45% of their starting temperature, and then to 300 K in a few ps. VASP, in r²SCAN+rVV10 without spin, then relaxed each glass's atoms and volume at 0 K. Springs kept the hot anions from pairing. So fast a quench leaves more disorder than a real glass has, and the composition may really crystallise or unmix.", "cell": "Number 6 of 6. One cell's values scatter about the glass's.", "atoms_in_the_cell": {"Ga": 16, "O": 56, "Pb": 20, "Te": 6}, "structure": {"method": "A learned potential's quench, last relaxed in r²SCAN+rVV10 by our DFT code.", "cubic_cell_side_angstrom": 11.806, "positions_angstrom": {"Ga": [[11.38, 6.82, 9.88], [4.88, 5.27, 0.13], [3.94, 8.73, 0.86], [7.1, 5.7, 6.71], [2.08, 6.43, 11.21], [2.53, 0.41, 0.85], [10.43, 0.95, 7.95], [3.37, 6.51, 2.49], [8.29, 4.05, 4.03], [1.45, 4.66, 8.41], [10.12, 1.22, 4.93], [0.55, 11.49, 3.15], [3.41, 9.67, 3.57], [9.16, 7.01, 4.48], [1.15, 11.73, 7.03], [11.41, 9.87, 8.84]], "O": [[8.45, 8.35, 3.41], [0.15, 6.96, 11.61], [4.84, 9.64, 2.35], [11.33, 0.21, 6.12], [1.88, 5.08, 6.69], [11.08, 7.56, 2.34], [9.15, 2.45, 3.82], [5.4, 2.69, 3.96], [2.63, 8.3, 2.43], [3.91, 1.07, 1.93], [10.44, 5.6, 6.89], [6.56, 6.02, 11.41], [11.61, 3.74, 8.34], [7.21, 4.22, 2.52], [0.62, 10.05, 10.32], [9.92, 10.96, 8.52], [4.96, 11.56, 4.58], [3.71, 5.72, 10.59], [5.3, 5.89, 6.95], [11.51, 1.29, 3.63], [2.58, 1.21, 11.01], [7.54, 4.14, 5.75], [3.65, 9.09, 5.31], [8.23, 8.2, 10.93], [0.78, 0.25, 1.39], [0.44, 0.85, 8.49], [10.15, 5.47, 9.91], [5.52, 8.83, 11.44], [6.77, 3.43, 8.65], [7.16, 11.26, 2.67], [9.61, 1.71, 9.48], [0.78, 9.91, 7.39], [8.13, 5.94, 8.24], [0.68, 5.71, 3.85], [10.82, 7.58, 5.11], [3.46, 8.38, 8.27], [7.74, 7.06, 5.65], [1.28, 6.22, 9.4], [11.31, 3.9, 1.53], [10.61, 8.18, 8.94], [3.67, 6.12, 4.2], [6.98, 1.28, 10.54], [2.19, 5.72, 1.22], [2.85, 0.25, 6.58], [2.26, 11.1, 3.67], [5.46, 3.5, 11.07], [6.97, 10.06, 5.37], [2.29, 3.38, 9.37], [11.35, 10.03, 3.7], [9.12, 11.47, 4.43], [9.47, 5.4, 3.7], [4.71, 6.93, 1.28], [2.61, 8.22, 11.37], [4.54, 4.26, 1.7], [9.43, 1.84, 6.61], [3.23, 10.52, 0.4]], "Pb": [[4.56, 10.57, 6.7], [8.36, 8.17, 8.65], [7.19, 2.21, 6.81], [2.82, 10.15, 9.89], [6.25, 8.17, 4.21], [3.33, 1.27, 4.28], [1.5, 4.0, 2.41], [3.99, 4.57, 5.65], [10.21, 9.95, 5.84], [8.92, 11.8, 10.54], [0.68, 9.12, 0.6], [10.13, 5.78, 1.24], [4.97, 6.97, 9.04], [4.0, 2.07, 9.56], [9.4, 10.02, 2.41], [11.79, 4.33, 5.61], [0.55, 2.19, 10.31], [5.49, 11.4, 1.02], [2.12, 7.91, 6.66], [10.3, 1.96, 1.84]], "Te": [[7.23, 3.14, 10.43], [5.82, 2.95, 2.18], [6.98, 11.71, 4.47], [9.75, 4.55, 8.3], [0.41, 7.62, 3.82], [6.9, 7.72, 0.36]]}}, "density": {"method": "The volume that VASP's r²SCAN+rVV10 gave after the learned potential's quench.", "known_error": "It was 4% from the measured density (root mean square) in 45 oxide glasses and dense films.", "g_per_cm3": 6.98}, "thermal_conductivity": {"method": "Calculated by the harmonic theory of Allen and Feldman, in r²SCAN+rVV10 without spin, by our plane-wave PAW DFT code. That relaxed the cell's atoms again at its volume, to 0.003 eV/Å, and found its force constants by perturbation theory, at 500 eV and Γ. They were interpolated to 4×4×4 wavevectors, with the long-ranged forces of the Born charges. A mode's diffusivity sums its couplings to the others by the heat flux, and we gave that sum's delta function a Gaussian's standard deviation of 0.83 meV, which is four spacings of the lower half of the modes. The modes have Bose–Einstein statistics, and the structure is frozen at every temperature. Anharmonicity, the long free paths of sound waves, any electrons' heat and a film's interfaces are left out.", "known_error": "It usually reads low, and it failed its check on films. For about 55 bulk oxide glasses at room temperature, it gave a median 0.8 of the measured value, and 0.65 to 1.1 for eight in ten. About a quarter of those were measured as diffusivities, which we multiplied by our own heat capacities. For 19 oxide and nitride films the median was 0.8 too, but that range was 0.5 to 1.6, and it predicted the changes between one laboratory's films no better than assuming none. In–Zn and In–Ga–Zn oxides read 0.45 to 0.75, and no oxide of Hf or Zr could be checked. Other temperatures are nearly unchecked, and the cold values can be much lower still, as Si₃N₄'s was at 100 K.", "at_300_k_w_per_m_k": 0.366, "along_x_y_and_z_at_300_k_w_per_m_k": [0.376, 0.359, 0.362], "by_temperature_w_per_m_k": {"100 K": 0.213, "150 K": 0.273, "200 K": 0.315, "250 K": 0.345, "300 K": 0.366, "400 K": 0.391, "500 K": 0.405, "600 K": 0.414}}, "dielectric_response": {"method": "Perturbation theory in r²SCAN+rVV10 by our DFT code, on a shifted 2×2×2 mesh, with the ions' part from the harmonic modes at Γ. One soft mode can dominate that part in a cell.", "known_error": "These weren't themselves checked against measurements. In 356 oxide cells both constants were a median 2% above those of a method in VASP, whose static constant erred by about 25% against measured oxides. That one was 1.6 to 1.8 times too high for five of nine films with much La or Zr, and only 0.4 to 0.6 of the four highest measured constants, those of Nb₂O₅, SrTa₂O₆, LaLuO₃ and a bismuth borate.", "electronic_dielectric_constant": 4.47, "static_dielectric_constant": 17.4, "mean_born_charges_e": {"Ga": 2.99, "O": -2.25, "Pb": 2.82, "Te": 3.63}}, "run_times": ["r²SCAN+rVV10 relaxation, perturbation theory with a field and Allen–Feldman sums in our DFT code (98 atoms): 821 s on 16 vCPUs (AMD EPYC)."]}